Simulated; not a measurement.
{"property": "adsorption energy beyond DFT", "adsorbate": "EtOH", "adsorbate_name": "ethanol", "adsorbate_formula": "C2H6O", "surface": "bare α-Al₂O₃(0001)", "series": ["Adsorption of water and the alcohols, ROH, on bare α-Al₂O₃(0001), changing the group R", "Adsorption of ethyl compounds, EtX, on bare α-Al₂O₃(0001), changing the head group X", "Adsorption of EtOH on bare oxides, changing the oxide", "Adsorption of EtOH on bare Al₂O₃, changing its form and face", "Adsorption of EtOH on α-Al₂O₃(0001), changing how the surface is ended"], "definition": "The energy of the slab with one adsorbate, less those of the relaxed clean slab and the free adsorbate, so that a negative one means binding. It has no zero-point, thermal or spin–orbit term.", "slab": "The slab was cut from the bulk crystal, with 4 Al–O₃–Al layers, of which the lowest is held. Its back is bare and relaxed. Its cell has 56 Al and 84 O, and one adsorbate on one side, which is 0.73 per nm².", "structures": "A value beyond DFT is from single points on r²SCAN+rVV10's lattice and structures, and not at its own minimum. The structure with the adsorbate is the lowest found in which it stays whole, from poses that learned potentials proposed. Its O is bonded to 1 Al of the surface.", "methods": {"RPA": "Exact exchange and the RPA's correlation on PBEsol's orbitals, with PAW, cutoffs of 570 eV for the orbitals and 200 eV for the response, and the DFT code's own corrections for that cutoff and for the mesh. It takes the whole slab, without spin, in a cell 22 Å high, with the Γ point, and the free adsorbate in a box. rSE adds renormalised single excitations.", "the functionals": "Plane-wave PAW DFT, with a dipole correction and Gaussian smearing of 0.01 eV, extrapolated to none. r²SCAN+rVV10 relaxed the slabs at a cutoff of 570 eV with the Γ point. rev-vdW-DF2, RPBE-D3, HSE06-D3 and ωB97M-V are self-consistent single points on those structures, at 510 eV (570 for ωB97M-V). D3 is the dftd3 library's, with zero damping for RPBE and Becke–Johnson damping for HSE06. The free adsorbate is in a box, at Γ, relaxed from a conformer that the learned potential OrbMol chose. The DFT code's cutoffs are the middle of a smooth edge, and its single points have its search for lower electronic states. The slab's runs have no spin, and that with the adsorbate was tested for a magnetic state."}, "known_errors": {"beyond DFT": "Against 25 measured energies of small molecules on bare MgO, TiO₂ and ZnO, RPA+rSE erred by 0.15 eV (24%) on average, nearly all by binding too strongly, which met our marks; RPA erred by 0.09 eV (15%) on average, which met our marks; r²SCAN+rVV10 erred by 0.12 eV (20%) in the same cases. In 76 adsorptions on covalent faces, mostly weak ones (with a median of 0.4 eV), correcting a cluster to CCSD(T) moved RPA+rSE by 0.03 eV (6%) on average, and the RPA alone lay 0.09 eV (17%) from the result. In tests of convergence alone, a finer mesh or a higher response cutoff moved the RPA by 0.01 eV (1%) on average.", "the functionals": "Against 25 measured energies of small molecules on bare MgO, TiO₂ and ZnO, r²SCAN+rVV10 passed our check. It missed them by 0.12 eV on average (20% of their mean), always binding too strongly, and changes between like cases by 0.08 eV (23%). The other methods' errors in the energies were 9% in rev-vdW-DF2, 17% in RPBE-D3, 24% in HSE06-D3 and 19% in ωB97M-V. In 76 adsorptions of molecules on silicon and, less often, its oxide and nitride, mostly weak ones, the mean differences from our values corrected to CCSD(T) were 8% (0.05 eV) for r²SCAN+rVV10, 10% for rev-vdW-DF2, 12% for ωB97M-V, 15% for RPBE-D3 and 17% for HSE06-D3. In 70 random cases, two searches that were at least as thorough as this one differed by over 0.05 eV in five (by up to 1.2 eV, or about 50%), and in a sixth only one of them found a minimum with the molecule whole. So a lower structure is missed in a few per cent or more. In 25 cases, 1.3 to 2 times the area moved the energy by 0.02 eV on average (1%), and 0.19 at most. In 27 cases on nine crystalline faces, a slab half as thick again moved it by 0.01 eV on average (1%) and 0.08 at most, but on rutile TiO₂(110) the thickness moved it by up to 0.3 eV (12%)."}, "adsorption_energy_eV": {"RPA+rSE": -1.7, "RPA": -1.58, "r²SCAN+rVV10": -1.76, "rev-vdW-DF2": -1.59, "RPBE-D3": -1.53, "HSE06-D3": -1.76, "ωB97M-V": -1.76}, "agreement": "All the methods agree on the sign.", "parts_of_RPA+rSE_eV": {"without_correlation": -0.97, "RPA_correlation": -0.61, "single_excitations": -0.12}, "structure": {"about": "In Å, from the slab's nearest atom, with z along the outward normal.", "cell_ang": [[12.576, 0.0, 0.0], [-6.288, 10.891, 0.0], [0.0, 0.0, 28.0]], "adsorbate": ["C 0.69 1.93 2.68", "C -0.67 1.31 2.53", "O -0.52 0.02 1.83", "H 1.12 2.14 1.70", "H 1.35 1.28 3.25", "H 0.59 2.88 3.21", "H -1.14 1.08 3.49", "H -1.34 1.93 1.93", "H -1.38 -0.41 1.75"], "nearest_atoms_of_the_slab": ["Al 0.00 0.00 0.00", "O -1.27 -1.06 -0.47", "O 2.30 2.04 -0.43", "O -0.25 1.63 -0.48", "O 0.68 4.06 -0.44", "O -2.89 0.96 -0.41", "O -2.18 3.58 -0.43", "O 1.55 -0.58 -0.44", "Al -1.77 2.05 -1.31", "Al 0.90 2.57 -1.59", "Al 3.61 3.11 -0.35", "O -3.86 -1.45 -0.43", "Al -2.66 -0.52 -1.59", "Al -0.89 4.67 -0.37", "Al 2.68 0.51 -1.30", "Al -0.88 -2.58 -1.31"]}, "run_times": ["the RPA on PBEsol's orbitals, in the DFT code (149 atoms): 64 s on one H100.", "the RPA on PBEsol's orbitals, in the DFT code (140 atoms): 66 s on one H200.", "the RPA on PBEsol's orbitals, for the free adsorbate, in the DFT code (9 atoms): 27 s on one H100."]}